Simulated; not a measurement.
{"material": "amorphous La₆₈Al₂₁Si₁₁ oxide", "family": "amorphous high-κ oxides", "design": {"base": "La", "second": "Si", "second_percent": 11, "third": "Al", "third_percent": 21, "fourth": null, "fourth_percent": 0, "nitrogen": 0}, "nominal_atomic_percent": {"Al": 8.22, "La": 26.61, "O": 60.86, "Si": 4.31}, "method": "One cell of this glass, which learned potentials quenched from the melt and DFT then relaxed. One cell's values scatter about the glass's. Springs kept the hot anions from pairing. So fast a quench leaves more disorder than a real glass has, and the composition may really crystallise or unmix. VASP then calculated the cells in r²SCAN+rVV10 at one k-point, without spin. A cell counts as relaxed if no force is over 0.15 eV/Å. A learned potential proposes how the ions follow a strain or a field, and directions in which it slides are pinned. That can leave one cell's modulus a fifth too high. The moduli are Voigt's averages, an upper bound. Neighbours are counted within 1.32 times the cation's usual distance to its three nearest anions, and their means are over the cations. The mean bond length averages each kind of bond's median. The formation energy is from the elements' crystals and molecules, whose runs had their own cutoff and k-meshes, with no correction. The electrons' responses are plain r²SCAN's. The spectrum is of independent electrons on a finer mesh, with the empty bands raised by HSE06's shift. Tauc's line is fitted where α is 30,000 to 200,000 per cm, and no gap is given where it ends well below the cells' lowest transitions. The index is at 633 nm, from ε∞ in a finite field, with that spectrum's dispersion.", "check_against_measurements": {"summary": "Against measurements on dense films and bulk glasses of oxides and oxynitrides, this method's mean error, and its root-mean-square error in a change, were: density 1% low and 5% (45 cases); Young's modulus 18% low and 21% (29 cases); index 1% high and 3% (34 cases); dielectric constant κ 3% low and 37% (76 cases); Tauc gap 13% low and 23% (31 cases, and 1 with no value). Over amorphous materials of all sorts, they were 1% high and 2% for 50 bond lengths, and 1% high and 13% for 53 coordination numbers. No formation energy or thermal conductivity was compared.", "properties": {"density": {"bar": "met", "least_change_taken_as_resolved": "12%"}, "Young's modulus": {"bar": "missed, with an error in a change of 21% (23% among films), against a bar of 11% and 64% for predicting no change", "least_change_taken_as_resolved": "26%"}, "refractive index": {"bar": "missed, with an error in a change of 4.1% among films, against a bar of 3.5% and 19% for predicting no change", "least_change_taken_as_resolved": "7%"}, "dielectric constant κ": {"bar": "missed, with an error in a change of 37% (45% among films), against a bar of 15% and 90% for predicting no change", "least_change_taken_as_resolved": "57%"}, "Tauc gap": {"bar": "missed, with an error in a change of 23%, against a bar of 9% and 39% for predicting no change", "least_change_taken_as_resolved": "26%"}, "mean bond length": {"bar": "missed, with an error in a change of 2.7% among films, against a bar of 2% and 22% for predicting no change", "least_change_taken_as_resolved": "4%"}, "mean coordination number": {"bar": "missed, with an error in a change of 13% (15% among films), against a bar of 10% and 69% for predicting no change", "least_change_taken_as_resolved": "17%"}}}, "known_limit": "In the comparison with measurements, five of nine films with much La or Zr had a calculated κ of 1.6 to 1.8 times the measured one, though two of LaLuO₃ had a third too little. So a rise in κ that comes from adding either may not be real.", "atoms_in_the_cell": {"Al": 8, "La": 26, "O": 59, "Si": 4}, "density_g_per_cm3": 5.455, "youngs_modulus_gpa": 73.986, "mean_coordination": 6.026, "mean_bond_length_angstrom": 2.331, "formation_energy_ev_per_atom": -3.555, "bulk_modulus_gpa": 85.467, "shear_modulus_gpa": 27.287, "failures": [], "structure_from_the_learned_potential": {"cubic_cell_side_angstrom": 11.438, "positions_angstrom": {"Al": [[0.117, 4.153, 9.218], [0.516, 10.916, 11.431], [4.313, 5.279, 6.81], [7.601, 3.993, 5.769], [10.138, 10.967, 8.716], [2.853, 0.575, 4.925], [3.38, 1.394, 2.022], [7.973, 9.298, 5.737]], "La": [[6.03, 1.325, 0.868], [10.974, 8.041, 9.638], [9.36, 3.682, 3.042], [1.957, 0.816, 8.141], [3.839, 3.495, 9.687], [9.715, 1.528, 6.127], [1.035, 9.143, 6.17], [9.53, 5.512, 11.264], [0.116, 11.4, 3.267], [6.324, 0.88, 4.879], [2.609, 6.887, 3.706], [4.819, 9.34, 6.564], [6.768, 6.716, 8.413], [1.59, 4.461, 0.692], [5.227, 6.865, 0.533], [3.895, 10.448, 10.397], [4.734, 4.141, 3.148], [7.094, 6.711, 4.076], [9.919, 1.884, 11.09], [10.233, 8.037, 2.571], [6.5, 1.213, 8.555], [9.742, 6.227, 6.547], [4.972, 9.571, 2.838], [1.573, 3.415, 4.805], [3.1, 7.24, 9.086], [7.906, 9.781, 11.048]], "O": [[5.107, 8.11, 9.901], [4.047, 11.374, 1.255], [1.785, 8.331, 10.727], [9.004, 7.963, 5.034], [2.292, 4.565, 2.932], [8.904, 6.019, 2.637], [11.135, 2.172, 4.363], [5.242, 4.38, 7.98], [2.239, 1.195, 3.337], [3.929, 4.986, 5.156], [0.15, 4.566, 7.475], [0.975, 7.031, 1.596], [4.058, 1.185, 9.168], [1.366, 11.295, 5.556], [1.766, 11.323, 10.319], [3.296, 2.696, 0.85], [2.674, 5.165, 7.607], [8.307, 0.43, 0.831], [6.459, 8.762, 1.121], [7.435, 5.664, 6.324], [0.283, 5.611, 10.243], [8.129, 3.455, 0.638], [9.244, 6.634, 8.707], [5.752, 4.468, 1.075], [4.998, 6.725, 2.955], [9.543, 7.908, 0.112], [0.012, 0.793, 1.041], [0.336, 9.012, 3.974], [6.101, 11.22, 10.584], [10.553, 10.49, 10.418], [3.23, 8.361, 1.509], [9.368, 4.045, 5.486], [6.781, 11.193, 2.731], [10.792, 3.853, 1.144], [1.453, 3.085, 9.602], [9.952, 3.627, 9.677], [4.266, 11.046, 4.63], [9.389, 10.25, 2.548], [2.893, 9.728, 8.04], [0.896, 7.115, 7.709], [4.892, 1.865, 2.951], [10.628, 9.515, 7.851], [8.739, 1.344, 3.311], [2.935, 1.972, 5.993], [7.128, 5.526, 10.635], [5.768, 0.006, 6.885], [4.683, 6.961, 7.224], [1.043, 5.855, 5.444], [8.504, 10.994, 5.621], [6.2, 2.937, 10.426], [7.25, 8.658, 7.242], [6.946, 4.061, 4.133], [7.441, 2.401, 6.487], [8.538, 0.134, 9.131], [10.993, 0.903, 8.017], [3.102, 8.485, 5.122], [0.827, 9.665, 1.242], [6.497, 9.013, 4.653], [3.446, 5.625, 10.816]], "Si": [[1.253, 5.684, 7.04], [8.357, 0.034, 2.441], [1.718, 8.316, 0.91], [6.815, 4.112, 11.363]]}}, "structure_relaxed_by_dft": {"cubic_cell_side_angstrom": 11.413, "positions_angstrom": {"Al": [[0.1, 4.147, 9.192], [0.519, 10.905, 11.411], [4.295, 5.25, 6.799], [7.591, 3.99, 5.746], [10.121, 10.965, 8.692], [2.848, 0.578, 4.914], [3.37, 1.38, 2.012], [7.979, 9.288, 5.738]], "La": [[6.012, 1.304, 0.86], [10.958, 8.039, 9.613], [9.34, 3.668, 3.017], [1.967, 0.77, 8.108], [3.818, 3.46, 9.683], [9.703, 1.544, 6.127], [1.04, 9.116, 6.145], [9.497, 5.508, 11.238], [0.113, 11.387, 3.253], [6.311, 0.874, 4.873], [2.593, 6.866, 3.696], [4.821, 9.303, 6.553], [6.738, 6.684, 8.406], [1.572, 4.436, 0.678], [5.204, 6.839, 0.53], [3.892, 10.402, 10.377], [4.717, 4.117, 3.14], [7.081, 6.705, 4.061], [9.888, 1.856, 11.021], [10.222, 8.02, 2.572], [6.492, 1.238, 8.527], [9.71, 6.243, 6.533], [4.961, 9.546, 2.843], [1.576, 3.409, 4.805], [3.081, 7.2, 9.06], [7.891, 9.736, 11.023]], "O": [[5.094, 8.079, 9.874], [4.031, 11.33, 1.251], [1.793, 8.327, 10.695], [9.007, 7.958, 5.023], [2.273, 4.554, 2.921], [8.898, 6.01, 2.651], [11.121, 2.167, 4.36], [5.22, 4.366, 7.985], [2.234, 1.196, 3.331], [3.906, 4.973, 5.142], [0.129, 4.536, 7.446], [0.967, 7.015, 1.586], [4.051, 1.18, 9.157], [1.359, 11.283, 5.562], [1.767, 11.294, 10.294], [3.314, 2.683, 0.838], [2.65, 5.145, 7.576], [8.287, 0.424, 0.827], [6.466, 8.727, 1.124], [7.397, 5.653, 6.309], [0.273, 5.619, 10.199], [8.11, 3.436, 0.646], [9.216, 6.636, 8.705], [5.724, 4.453, 1.079], [4.985, 6.711, 2.949], [9.535, 7.901, 0.11], [0.018, 0.815, 1.036], [0.365, 8.985, 3.958], [6.093, 11.188, 10.554], [10.528, 10.495, 10.395], [3.233, 8.344, 1.502], [9.351, 4.059, 5.459], [6.769, 11.165, 2.737], [10.764, 3.869, 1.132], [1.43, 3.091, 9.631], [9.905, 3.623, 9.639], [4.249, 11.007, 4.632], [9.379, 10.222, 2.553], [2.887, 9.717, 8.007], [0.868, 7.098, 7.682], [4.877, 1.841, 2.957], [10.612, 9.516, 7.824], [8.731, 1.339, 3.315], [2.952, 1.974, 5.981], [7.1, 5.518, 10.619], [5.767, 11.405, 6.876], [4.666, 6.933, 7.212], [1.012, 5.844, 5.41], [8.513, 10.982, 5.621], [6.18, 2.919, 10.404], [7.254, 8.627, 7.233], [6.917, 4.034, 4.116], [7.419, 2.405, 6.476], [8.541, 0.2, 9.113], [10.987, 0.931, 8.019], [3.109, 8.455, 5.114], [0.827, 9.657, 1.241], [6.498, 9.008, 4.656], [3.438, 5.623, 10.781]], "Si": [[1.225, 5.662, 7.009], [8.345, 0.032, 2.439], [1.716, 8.305, 0.907], [6.794, 4.092, 11.345]]}}, "run_times": ["melt and quench on the learned potential PET-MAD-S 1.6 (with VASP's single points, to correct its pressure), 6 runs (97 to 100 atoms): 3,851 to 13,198 s each on 4 vCPUs (AMD EPYC, Intel Xeon).", "r²SCAN+rVV10 relaxation in VASP, 6 runs (97 to 100 atoms): 477 to 3,428 s each on 16 vCPUs (AMD EPYC, Intel Xeon).", "r²SCAN response to a field in VASP, 4 runs (97 to 100 atoms): 2,105 to 3,480 s each on 16 vCPUs (AMD EPYC, Intel Xeon).", "r²SCAN+rVV10 force constants in VASP, 4 runs (97 to 100 atoms): 1,019 to 1,586 s each on 16 vCPUs (AMD EPYC).", "r²SCAN+rVV10 elastic constants in VASP, 6 runs (97 to 100 atoms): 1,493 to 2,544 s each on 16 vCPUs (AMD EPYC, Intel Xeon).", "HSE06 levels in VASP, 4 runs (97 to 100 atoms): 264 to 482 s each on 16 vCPUs (AMD EPYC, Intel Xeon).", "r²SCAN optical spectrum in VASP, 4 runs (97 to 100 atoms): 1,035 to 2,237 s each on 16 vCPUs (AMD EPYC, Intel Xeon)."]}